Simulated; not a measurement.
{"formula": "Ba5Ag2", "space_group": "C2/c", "property": "electric field gradients and quadrupole couplings", "method": {"name": "r²SCAN", "program": "dft", "known_error": "In our tests on 74 crystals, none a known magnet or with a U, 83 quadrupole couplings lay typically 10% from the measured ones, but small ones can be far off, and in four salts with nearly degenerate d orbitals Fe's Mössbauer splittings were mostly 1.6 to 3 times too large."}, "notes": ["The remaining notes are on the crystal's structure and ground state.", "r²SCAN can give a metal moments that are too large, or that the real one lacks, and can choose the wrong order."], "caution": "Some of these results are doubtful; see the notes after them.", "structure": {"cell": {"a": 19.852, "b": 7.871, "c": 8.698, "beta": 97.5}, "sites": [["Ba", "4e", 0, 0.0736, 0.25], ["Ba", "8f", 0.0942, 0.3999, 0.9214], ["Ba", "8f", 0.2151, 0.075, 0.3171], ["Ag", "8f", 0.1094, 0.1981, 0.5802]], "relaxed_in": "r²SCAN", "starting_structure": "a calculated one from the Alexandria database"}, "values": {"sites": null}, "ground_state": {"method": "r²SCAN", "program": "dft", "energy_above_hull_meV_per_atom": 4, "magnetic_order": "ferromagnetic", "kind_of_order_is_decided_in_this_method": false}, "notes_on_the_results": {"notes": ["The run for the nuclei lost most of the crystal's weak moments, so its values aren't those of the magnetic state.", "The gradients are for atoms at rest. Vzz is the tensor's principal value of largest size, in 10²¹ V/m², and η its asymmetry. C_Q is the size of eQVzz/h, for ¹³⁷Ba, which has spin 3/2 and Q = +236 mb (Stone, IAEA, INDC(NDS)-0833, 2021). A site's number counts its element's sites in the structure's order. None is given as a value, since a gradient at Ba didn't settle.", "At Ba1, Vzz = −3.39 at 39° to its shortest bond (to Ag) and η = 0.68, so ¹³⁷Ba has C_Q = 19.3 MHz and its NQR line at 10.4 MHz. A coarser mesh of k-points changes it by 8%.", "The gradient at Ba2 didn't settle, since its Vzz of about −4.70 changes by 1.56 on a coarser mesh of k-points.", "The gradient at Ba3 didn't settle, since its Vzz of about +3.08 changes by 1.42 on a coarser mesh of k-points.", "Vzz at other sites: Ag +4.70. Vzz at Ag is unsure, since it changes much with the k-points.", "At another element's site that isn't called unsure, a coarser mesh of k-points may change the gradient by up to a quarter, or by 0.04 × 10²¹ V/m² where it is small.", "The remaining notes are on the crystal's structure and ground state.", "The magnetic order is undecided, since the lowest states are too close to rank with confidence."]}, "run_times": {"this_property": ["r²SCAN single point with electric field gradients, 2 runs (14 atoms, spin-polarised): 9.2 min (320 k-points) and 28 min (162 k-points) on 16 vCPUs (AMD EPYC)."]}}